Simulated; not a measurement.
{"formula": "Ag2ZnSiTe4", "space_group": "I-4", "property": "point defect", "of": {"defect": "Ag vacancy", "site": ["Ag", "2a", 0, 0, 0]}, "method": {"name": "DD-RSH-CAM supercell at one k-point, with the atoms held where r²SCAN+rVV10 left them after a search in PBEsol, and corrected for its size", "program": "VASP 6.6.1, with our DFT code for the band gap and the permittivities, and pydefect 0.10.1 for the correction", "known_error": "This sort of defect wasn't checked systematically, but donors' levels deeper than 0.1 eV were 0.4 eV from measured ones on average, and anion vacancies' 0.2 eV."}, "notes": ["Charges from +1 to −1 were calculated, in a supercell of 48 atoms whose images lie 11.6 Å apart. There, at one mean-value k-point, away from Γ, VASP relaxed seven defect structures with PBEsol, and then, with r²SCAN+rVV10, the best at each charge that the defect held. A relaxation stops, often at its first step in the second functional, once it is predicted to gain under 4 meV more in the first or 8 meV in the second, and that gain is counted. One that runs out of steps may have up to 50 meV left. The size correction (after Kumagai and Oba) uses a static permittivity of 11.1 to 11.2 by axis. Of two sites it is on the one that is lowest at a charge of −1, by 0.02 eV in PBEsol. Its other charges were started only there, and on another site its levels may differ.", "A shallow level's depth isn't the hybrid's own, since the model takes its mass and permittivity from the study in r²SCAN.", "The remaining notes are on the crystal's structure and ground state.", "r²SCAN+rVV10 puts Cu's and Ag's filled d levels too high, so such a compound's gap is typically 0.6 to 1.1 eV too narrow, and can close.", "With spin–orbit coupling a gap in r²SCAN+rVV10 is usually too narrow, so it needn't be nearer the real one than the gap without."], "caution": "Some of these results are doubtful; see the notes after them.", "values": {"host_band_gap_eV": 1.81, "stable_charges": [0, -1], "transition_levels": [{"charges": "0/-1", "above_valence_band_eV": 0.04, "below_conduction_band_eV": 1.77, "kind": "shallow acceptor"}]}, "structure": {"cell": {"a": 6.303, "c": 11.82}, "sites": [["Ag", "2a", 0, 0, 0], ["Ag", "2c", 0, 0.5, 0.25], ["Zn", "2b", 0, 0, 0.5], ["Si", "2d", 0, 0.5, 0.75], ["Te", "8g", 0.2242, 0.2593, 0.627]], "relaxed_in": "r²SCAN+rVV10", "starting_structure": "a calculated one, made by putting other elements into a structure from the Materials Project or the Crystallography Open Database and relaxing it with the learned potential PET-OMat"}, "ground_state": {"method": "r²SCAN+rVV10", "program": "our DFT code", "energy_above_hull_meV_per_atom": 0, "magnetic_order": "none"}, "notes_on_the_results": {"notes": ["VASP then ran DD-RSH-CAM on two of the defect's structures and on the perfect cell, with the atoms held. Those are the states that were stable in r²SCAN or might become so, and the hybrid hasn't tested any other charge. The valence-band top is the perfect cell's highest level, moved by r²SCAN's step from its k-point to the true top, and the gap of 1.8 eV is DD-RSH-CAM's by our DFT code. These values leave out spin–orbit coupling, which narrows the ground state's gap by 0.18 eV. DD-RSH-CAM's share of exact exchange falls from 100% at short range to 11% at long range, which is the inverse of the crystal's electronic permittivity, and is half way between at 0.4 Å.", "As the Fermi level rises through the gap, the defect's charge goes from 0 to −1. (0/−1) is shallow: no deeper state of its hole was found, and a hydrogen-like model with a calculated band mass of 0.4 free-electron masses binds it by roughly 0.044 eV. No positive state was found to be stable in the gap.", "Counting from the valence-band top, the study from r²SCAN+rVV10's energies, in HSE06's gap of 1.6 eV, has (0/−1) shallow, about 0.044 eV from the valence-band top by a hydrogen-like model.", "At a charge of −1, its 4 nearest Te (at first 2.75 Å away) move about 0.25 Å inwards.", "In DD-RSH-CAM some of the charge is in a band at a charge of 0, so that state is left out.", "These further numbers aren't settled. A state at a charge of 0 isn't counted, since some of the charge is in a band. If it is counted, then by DD-RSH-CAM's own states, at 0 and −1, (0/−1) lies 0.02 eV above the valence-band top. The energy of so spread a hole depends on the cell. At its one k-point, the perfect crystal's highest filled level lies 0.28 eV below the valence-band top, and the hole gains up to 0.18 eV by exchange with itself."]}, "run_times": {"this_property": ["Our DFT code, r²SCAN DFPT permittivity and Born charges with their ground state (8 atoms, 5×5×5 k-mesh, 6×6×6 k-mesh for the field's response in a reduced basis): 3.4 min on 16 vCPUs (Intel Xeon).", "Our DFT code, RPA@r²SCAN dielectric matrix at one q-point with its ground state (8 atoms, 4 k-points, 980 empty bands, 150 eV screening cutoff): 14 s on 16 vCPUs (AMD EPYC).", "Our DFT code, DD-RSH-CAM single point (8 atoms, 75 k-points): 52 s on 16 vCPUs (AMD EPYC).", "Our DFT code, DD-RSH-CAM's screened stand-in single point with band energies (8 atoms, 75 k-points, bands at 4 k-points): 72 s on 16 vCPUs (AMD EPYC).", "Our DFT code, r²SCAN single point, 2 runs (8 atoms): 7 s (36 k-points) and 16 s (200 k-points) on 4 vCPUs (Intel Xeon).", "Our DFT code, r²SCAN single point with band energies, 3 runs (8 atoms): from 10 s (75 k-points, bands at 4 k-points) to 23 s (36 k-points, bands at 62 k-points) on 4 vCPUs (Intel Xeon), summing to 44 s.", "Our DFT code, HSE06 single point with band energies (8 atoms, 75 k-points, bands at 4 k-points): 75 s on 16 vCPUs (Intel Xeon).", "Our DFT code, r²SCAN DFPT Γ-point phonons, permittivity and Born charges with their ground state (8 atoms, 5×5×5 k-mesh, 6×6×6 k-mesh for the field's response in a reduced basis): 12 min on 16 vCPUs (Intel Xeon).", "pydefect, finite-size charge corrections, 7 runs: 2 s each on 4 vCPUs (Intel Xeon), summing to 14 s.", "Its runs, timed or not, include those on the perfect crystal, and the semilocal search for the defect's structures."]}}